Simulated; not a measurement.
{"formula": "Ca2HfS4", "space_group": "Cmmm", "property": "relaxed structure and formation energy", "method": {"name": "r²SCAN", "program": "dft", "known_error": "On compounds other than oxides and halides in our tests, it missed measured formation enthalpies by 0.06 eV per atom and volumes by 1.6% on average. Its competing phases and elements may have used any of our builds. Put on one zero, their energies agreed within 0.13 meV per atom in nine of ten, but about one magnetic run in fifty ended in another state."}, "notes": ["A learned potential took the relaxation's first steps, and DFT finished it. No distortion of lower symmetry was looked for, except any that an order of spins or orbitals brings, so the crystal may be unstable against one.", "The values with spin–orbit coupling rest on a further run, with no atom moved. All the others leave it out.", "The hull is built from a list of measured and predicted phases of these elements, in the same method. Most of those were relaxed by a learned potential and then loosely by DFT, which in a few left the potential's cell as it was.", "In our tests the cohesive energies of 22 transition metals missed by 0.4 eV per atom on average, and a compound carries its elements' errors in proportion.", "A label such as S1 counts that element's sites, in the structure's order.", "The formation energy is relative to fcc Ca, hcp Hf and orthorhombic S₈.", "Our list of phases has no other structure of this formula, so none was compared.", "The gap in r²SCAN is typically 20 to 30% too narrow, by our tests."], "values": {"formation_energy_eV_per_atom": -2.182, "energy_above_hull_meV_per_atom": 4, "cohesive_energy_eV_per_atom": 5.37, "band_gap_eV": 2.08, "gap_is_direct": true, "least_direct_gap_eV": 2.08, "density_g_per_cm3": 3.69, "volume_Å3_per_atom": 24.86, "magnetic_order": "none", "formation_energy_with_spin_orbit_eV_per_atom": -2.18, "band_gap_with_spin_orbit_eV": 2.06, "least_direct_gap_with_spin_orbit_eV": 2.06, "dimensions_of_bonding": 3, "is_polar": false, "nearest_neighbours_Å": {"Hf–S": 2.56, "Ca–S": 2.8}, "neighbours": {"Ca": "6 S (4 at 2.80 and 2 at 2.81 Å) [CaS₆ octahedron, angles 81 to 99°]", "Hf": "6 S (2 at 2.56 and 4 at 2.59 Å) [HfS₆ octahedron, angles 85 to 95°]", "S1": "2 Hf at 2.59 Å and 2 Ca at 2.81 Å", "S2": "1 Hf at 2.56 Å and 4 Ca at 2.80 Å"}, "shortest_distances_of_other_pairs_Å": {"Ca–Ca": 3.83, "Hf–Hf": 3.83, "Ca–Hf": 3.95}, "lowest_mixture_of_other_formulas": [{"formula": "Ca6HfS8", "space_group": "Fm-3m", "share_of_atoms": 0.714, "formation_energy_eV_per_atom": -2.338, "structure_is_by_analogy": true}, {"formula": "HfS2", "space_group": "P-3m1", "share_of_atoms": 0.286, "formation_energy_eV_per_atom": -1.804, "structure_is_from": "the Materials Project"}], "energy_above_that_mixture_meV_per_atom": 4}, "structure": {"cell": {"a": 8.13, "b": 11.184, "c": 3.828}, "sites": [["Ca", "4e", 0.25, 0.25, 0], ["Hf", "2c", 0.5, 0, 0.5], ["S", "4g", 0.286, 0, 0], ["S", "4j", 0, 0.2713, 0.5]], "relaxed_in": "r²SCAN", "before_relaxation": {"source": "a guess, made by putting other elements into another crystal's structure, and relaxing or resizing it with learned potentials", "space_group": "Cmmm", "cell": {"a": 8.112, "b": 11.224, "c": 3.835}, "sites": [["Ca", "4e", 0.25, 0.25, 0], ["Hf", "2c", 0.5, 0, 0.5], ["S", "4g", 0.286, 0, 0], ["S", "4j", 0, 0.2717, 0.5]]}}, "notes_on_the_results": {"notes": ["Through its 6 S, Ca shares edges with 4 Ca and 4 Hf, and corners with 6 Ca (Ca–S–Ca 168 to 170°). Through its 6 S, Hf shares edges with 8 Ca and 2 Hf.", "The relaxed crystal is itself among the listed phases, one built by analogy with a form of Sc₂HfS₄.", "No moments survive from a start with parallel spins.", "The band gap is direct, at Γ."]}, "run_times": {"relaxation_and_ground_state": ["The learned potential PET-MAD, first guess at the structure, which DFT may not use (7 atoms): 11 s on 4 vCPUs (AMD EPYC).", "r²SCAN single point, 3 runs (7 atoms): from 8 s (45 k-points) to 12 s (240 k-points) on 4 vCPUs (AMD EPYC), summing to 31 s.", "r²SCAN relaxation (7 atoms, 54 k-points, 5 steps): 12 s on 4 vCPUs (AMD EPYC).", "r²SCAN single point with band energies, 2 runs (7 atoms, 54 k-points): 6 s (bands at 4 k-points) and 10 s (bands at 85 k-points) on 4 vCPUs (AMD EPYC).", "r²SCAN+SOC single point with band energies (7 atoms, 45 k-points, bands at 9 k-points): 18 s on 4 vCPUs (AMD EPYC).", "Together these used 5.9 vCPU-minutes."]}}